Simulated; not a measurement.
{"formula": "LaS2", "space_group": "Pnma", "property": "spin–orbit splittings at the band edges", "method": {"name": "r²SCAN with spin–orbit coupling", "program": "dft", "known_error": "In our tests on 11 semiconductors with no atom heavier than tellurium, r²SCAN's split-off energies were typically 5% under the measured ones (in Carrier and Wei, arXiv:cond-mat/0403409), while its gaps are usually too narrow, and its spin splittings have had only one test against measurement (Sakano et al., arXiv:1205.3005)."}, "notes": ["The bands, and so the gap, were made self-consistent with spin–orbit coupling, with no atom moved.", "The crystal has an inversion, which with time reversal keeps every level twofold, so no band's spins are split.", "Coordinates of k are in the reciprocal axes of the conventional cell."], "structure": {"cell": {"a": 8.183, "b": 16.423, "c": 4.165}, "sites": [["La", "8d", 0.13, 0.1117, 0.216], ["S", "4c", 0.0995, 0.25, 0.6592], ["S", "4c", 0.3939, 0.25, 0.143], ["S", "8d", 0.1255, 0.5672, 0.2378]], "relaxed_in": "r²SCAN", "starting_structure": "a measured one from the Crystallography Open Database"}, "values": {"r²SCAN_gap_without_the_coupling_eV": 0.92, "r²SCAN_gap_with_the_coupling_eV": 0.92, "valence_top_at": "near k = (0.42, 0, 0.48)", "conduction_bottom_at": "Γ", "valence_spin_splitting_meV": 0, "valence_spin_splitting_coefficient_α_eV_Å": 0, "conduction_spin_splitting_meV": 0, "conduction_spin_splitting_coefficient_α_eV_Å": 0}, "ground_state": {"method": "r²SCAN", "program": "dft", "energy_above_hull_meV_per_atom": 0, "magnetic_order": "none"}, "notes_on_the_results": {"notes": ["Without the coupling, neither edge is a threefold level that lies clear of the other bands, so no split-off energy is given.", "The remaining notes are on the crystal's structure and ground state.", "At its size, the gap in r²SCAN is typically 20 to 40% too narrow, by our tests, and can be under half the real one."]}, "run_times": {"this_property": ["r²SCAN+SOC single point with band energies (24 atoms, 30 k-points, with a search for the band edges over many further k-points): 52 s on 16 vCPUs (AMD EPYC)."]}}